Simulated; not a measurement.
{"formula": "Fe3Ga", "space_group": "Pm-3m", "property": "dilute substitutional solute", "of": {"solute": "Ir"}, "method": {"name": "r²SCAN supercell, relaxed in a fixed cell and corrected for its strain", "program": "dft", "known_error": "In pure non-magnetic metals, plain r²SCAN missed 22 measured heats of solution by 0.13 eV on average and up to 0.5, 32 changes of volume by 0.6 Å³ and up to 3.8, with transition metals' the worst, and 18 bindings with a vacancy by 0.07 eV and up to 0.2, and all three heats at saturation were 0.3 to 0.7 eV too high; no compound was checked; no magnet was checked in this functional."}, "notes": ["Those differ slightly, which adds to the error of any difference between the runs, and can by itself fail a check.", "One atom of Ir took the place of one of Fe or Ga in a ferromagnetic supercell of 64 atoms that repeats every 10.3 Å, and the atoms were relaxed in the fixed cell. Each of two unlike sites was calculated.", "The remaining notes are on the crystal's structure and ground state.", "r²SCAN can give a metal moments that are too large, or that the real one lacks, and can choose the wrong order."], "values": {"replaces": "Fe", "heat_of_solution_from_its_element_eV": -0.53, "chemical_potential_of_the_replaced_atom_for_that_heat_from_its_element_eV": -0.14, "heat_of_solution_at_saturation_eV": 0.22, "change_of_volume_Å3_per_solute_atom": 5.2, "solute_moment_μB": 0.5}, "structure": {"cell": {"a": 3.642}, "sites": [["Fe", "3c", 0, 0.5, 0.5], ["Ga", "1a", 0, 0, 0]], "relaxed_in": "r²SCAN", "starting_structure": "a measured one from the Crystallography Open Database"}, "ground_state": {"method": "r²SCAN", "program": "dft", "energy_above_hull_meV_per_atom": 0, "magnetic_order": "ferromagnetic"}, "notes_on_the_results": {"notes": ["Its heat of solution on Fe is −0.53 eV, counted from fcc Ir (space group Fm-3m), so dissolving it gives off heat. That is for the growth of the host that favours the solute most, with a chemical potential, counted from the element at 0 K, of −0.14 eV for Fe, in equilibrium with solid Fe₃Ga₄ from the Materials Project. The heat would be 0.62 eV on Ga, in the growth that favours each. So those differences needn't be site preferences. The Ir prefers the site of Fe to that of Ga by 1.52 eV where the host is grown poorest in Fe, and the site of Fe to that of Ga by 1.04 eV where it is poorest in Ga. At saturation the heat on Fe is 0.22 eV, with chemical potentials, counted from the elements at 0 K, of −0.63 eV for Ir and −0.02 eV for Fe, in equilibrium with solid Fe₇Ir (structure by analogy) and solid Ir₃Ga₅ from the Materials Project. That heat depends on how stable solid Fe₇Ir really is, for which only a predicted structure was used. The higher the heat at saturation, the less dissolves.", "With the Ir on Fe, relaxing moves the nearest atoms: 8 Fe by 0.04 Å outwards; 4 Ga by under 0.01 Å. The Ir stays on the site, and as nearest neighbours has 4 Ga at 2.58 Å and 8 Fe at 2.62 Å. By the cell's stress and the host's bulk modulus, each atom of Ir would swell the crystal by 5.2 Å³, or 43% of a mean atom's volume. For the fixed cell's strain, 0.01 eV has been taken off its energy there. The Ir has a moment of 0.52 μB, along the host's. It changes the crystal's net moment by −1.14 μB.", "On Ga the Ir would change the volume by +4.5 Å³, has a moment of 0.62 μB along the host's, and has 12 Fe at 2.61 Å.", "No site between the atoms was calculated. Each cell was relaxed again after the Ir had been pushed 0.3 Å off its place, so that no symmetry could hold it. That gained no more than 0.02 eV. A lower form may still have been missed. Zero-point motion and the entropy of vibrations are left out."]}, "run_times": {"this_property": ["Choice of a supercell: 3 s on 16 vCPUs (AMD EPYC).", "r²SCAN single point, 3 runs (4 atoms, 3,456 k-points, spin-polarised): 10 to 12 s each on 4 vCPUs (AMD EPYC), summing to 34 s.", "r²SCAN single point, 4 runs (64 atoms, spin-polarised): from 35 s (3×3×3 k-mesh) to 3.4 min (6×6×6 k-mesh) on 16 vCPUs (AMD EPYC), summing to 6.4 min.", "r²SCAN relaxation in a fixed cell, 6 runs (64 atoms, 3×3×3 k-mesh, spin-polarised): from 47 s (4 steps) to 5.6 min (6 steps) on 16 vCPUs (AMD EPYC), summing to 14 min.", "r²SCAN single point, 2 runs (64 atoms, 3×3×3 k-mesh, spin-polarised): 88 s to 2.7 min each on 16 vCPUs (AMD EPYC).", "Together these used 6.6 vCPU-hours.", "Its runs, timed or not, include those on the perfect crystal, but not any shared ones behind its elements' energies and its competing phases."]}}